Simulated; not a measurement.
{"formula": "C12H20CoN10O6", "space_group": "P-1", "property": "orbital make-up of the electronic states", "method": {"name": "r²SCAN+rVV10, with Löwdin's projections of the states", "program": "our DFT code", "known_error": "In our tests on 61 crystals, our DFT code and VASP agreed within 0.05 eV on a centre and 1 point on a share nine times in ten, but another choice of orbitals often changes a share by 10 to 60% of itself, and typically moves a centre by 0.1 eV, or by 0.3 for an early metal's d and 0.7 for a metal's p."}, "notes": ["Our DFT code projects the states on free atoms' orbitals, made orthogonal by Löwdin's method, and our own script averages over energy, so counts and shares are approximate.", "The remaining notes are on the crystal's structure and ground state.", "Without a U, the gap in r²SCAN+rVV10 of a compound with moments on an open d shell can be several times too narrow.", "r²SCAN+rVV10 can choose the wrong magnetic order, or give one to a crystal that really has none."], "caution": "The crystal's structure or ground state is in some doubt; see the notes after the results.", "values": {"filled_shells": null, "shares_of_the_band_edges_percent": null}, "structure": {"cell": {"a": 6.975, "b": 7.695, "c": 8.555, "alpha": 92.51, "beta": 89.36, "gamma": 100.13}, "sites": [["Co", "1a", 0, 0, 0], ["C", "2i", 0.134, 0.1115, 0.6752], ["C", "2i", 0.1595, 0.3458, 0.8533], ["C", "2i", 0.1842, 0.2219, 0.5527], ["C", "2i", 0.2109, 0.4658, 0.7382], ["C", "2i", 0.2212, 0.4044, 0.583], ["C", "2i", 0.2666, 0.5288, 0.4589], ["O", "2i", 0.171, 0.1579, 0.1643], ["O", "2i", 0.2134, 0.8384, 0.9725], ["O", "2i", 0.4831, 0.9046, 0.7473], ["N", "2i", 0.1184, 0.1708, 0.8237], ["N", "2i", 0.2421, 0.4906, 0.3052], ["N", "2i", 0.2976, 0.6432, 0.2366], ["N", "2i", 0.3357, 0.7013, 0.4849], ["N", "2i", 0.3537, 0.7682, 0.3442], ["H", "2i", 0.1036, 0.9695, 0.6551], ["H", "2i", 0.1468, 0.3911, 0.9741], ["H", "2i", 0.1773, 0.2823, 0.2017], ["H", "2i", 0.1945, 0.1659, 0.4354], ["H", "2i", 0.2511, 0.7648, 0.0535], ["H", "2i", 0.235, 0.6054, 0.7697], ["H", "2i", 0.3009, 0.1315, 0.1888], ["H", "2i", 0.3231, 0.8707, 0.8996], ["H", "2i", 0.4318, 0.8321, 0.6532], ["H", "2i", 0.4681, 0.9747, 0.2897]], "relaxed_in": "r²SCAN+rVV10", "starting_structure": "a measured one from the Crystallography Open Database"}, "ground_state": {"method": "r²SCAN+rVV10", "program": "our DFT code", "energy_above_hull_meV_per_atom": 195, "magnetic_order": "ferromagnetic", "kind_of_order_is_decided_in_this_method": false}, "notes_on_the_results": {"notes": ["A run for this analysis departs from the ground state's: the gap between the same k-points is 1.35 eV in place of 1.69. So one of the two isn't converged, or they are in different states. For that reason its figures, which follow, don't count as the crystal's values. Filled states per atom, of the shells that this analysis covers, with their centre, and in brackets their mean energies around the 10% and the 90% mark: Co 3d, 7.2 electrons at −1.98 eV (−5.36 to −0.10); C 2p, 2.5 electrons at −5.87 eV (−9.79 to −2.29); O 2p, 5.1 electrons at −5.60 eV (−9.24 to −3.00); N 2p, 3.2 electrons at −4.98 eV (−10.00 to −2.55); H 1s, 0.5 electrons at −7.70 eV (−9.89 to −4.54). Energies are from the valence-band top, and states are counted down to −12 eV. A shell may have gaps between its marks, and a little weight in a distant band can pull either one far out.", "A run for this analysis departs from the ground state's: the gap between the same k-points is 1.35 eV in place of 1.69. So one of the two isn't converged, or they are in different states. For that reason its figures, which follow, don't count as the crystal's values. States within 0.3 eV of the valence-band top: 91% Co 3d, 4% O 2p, 3% C 2p and 1% N 2p. The highest filled state itself is 89% Co 3d, 7% O 2p, 3% C 2p and 1% N 2p. States within 0.3 eV of the conduction-band bottom: 95% Co 3d, 3% O 2p and 1% H 1s. The lowest empty state itself is 95% Co 3d, 3% O 2p and 1% H 1s. The analysis covers only Co 3d, C 2p, O 2p, N 2p and H 1s, so any other shell, such as the s of Co, counts among the other orbitals, however large its part. The other spin's edge lies 0.49 eV below the top and 0.24 eV above the bottom. The top and the bottom have the same spin.", "The remaining notes are on the crystal's structure and ground state.", "Its volume ends 6% smaller than in the measured structure from which it began. The calculation leaves out thermal and zero-point expansion.", "The magnetic order is undecided, since the lowest states are too close to rank with confidence."]}, "run_times": {"this_property": ["Our DFT code, r²SCAN+rVV10 single point with density of states, 2 runs (49 atoms, 448-point k-mesh for the density of states, spin-polarised): 4.1 min (48 k-points) and 4.7 min (100 k-points) on 16 vCPUs (AMD EPYC)."]}}